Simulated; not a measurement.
{"film": "amorphous In–Zn oxide (In:Zn = 2:1)", "defect": "an oxygen vacancy", "series": "Oxygen vacancies in amorphous In–Zn oxide (In:Zn = 2:1), from site to site", "method": "Plane-wave PAW DFT in our DFT code, at the one k-point (¼, ¼, ¼) and at the film's own fixed lattice. r²SCAN found the structures, with the middle of a smooth cutoff at 330 eV in the searches and then at 540 eV. HSE06, DD-PBE0 and HISS are single points at those structures, at 510 eV. DD-PBE0 has 1/ε∞ = 0.246 of exact exchange, by the film's calculated ε∞, and HISS is a double range-separated hybrid. An even number of electrons was relaxed without spin, and then tested for a lower magnetic state in r²SCAN, but in the hybrids only at saddles with a narrow gap. \"HSE06, relaxed\" is no single point, but has each structure converged again in HSE06. At each charge DFT relaxed starting structures about the site, and for a full shell that stayed there a learned potential proposed more. The lowest form at the site was taken, which needn't be the lowest in the cell. Where hops were searched, it then settled, step by step, into any lower minimum that it reaches with its electrons kept, either over less than 0.2 eV or, if that minimum is no hop away, by a way no higher than its lowest hop. Values are for the settled form unless they say otherwise. A vacancy lies at that O site of the perfect film which is left over when all O are matched to those by the least movement, so it can move while trapped electrons stay on some of the same metals. An ionised one often settles at another site, and its main level then includes that move. Annealing, which wasn't done, would let an ionised one find lower sites and the glass close up further about it, and so raise its levels. A formation energy has the Fermi level at the conduction edge, counts O from ½O₂ and H from ½H₂ at rest, and has Kumagai and Oba's correction for a charge's images. A level (q/q′) is the Fermi level at which those charges tie. Levels are counted from the same method's conduction edge in the perfect cell, with its atoms at rest, so a negative one is in the gap and a positive one in the band. That edge is at Γ, from a 2×2×2 mesh. Electrons that spread over more than a quarter of the atoms are the band's, and give no value. Atoms' shares and charges, lengths and harmonic wavenumbers are r²SCAN's. A free energy adds the ideal gas and three modes for each atom that comes or goes, and no other change in the film's vibrations or edges. To see whether the glass itself had relaxed, each full shell's form was undone, with any missing O put back in the best of up to 25 holes. A form one hop away wasn't, and may include such a gain. It's the end of one of the lowest few hops, and others may end lower. In, Ga and Zn count as bonded to O within 2.65, 2.35 and 2.5 Å, and to H within 2.45, 2.2 and 2.25. A bond to O is broken or made if it passes that by 0.15 Å on both sides. Coordinates are in Å from the O, the vacant site, the H or the middle of two H.", "film's_making": "The film is modelled by 8 cubic, periodic and stoichiometric cells of 168 atoms, with no surface and no hydrogen of their own. A learned potential cooled each from a melt, at 30 K/ps from 1,900 to 700 K, at no pressure. Most compositions were cooled more slowly, but those like this one then tend to crystallise. r²SCAN relaxed the cells to zero pressure, though a cube keeps a shear stress of about 1 GPa, and aged them: it put a vacancy (neutral, and +2) or a proton at each O, or a hydride beside each metal atom, relaxed, undid that and relaxed again, and kept any form that was over 0.04 eV lower with no O–O or metal–metal bond. A wider search can still find lower ones. A sputtered or ALD film isn't made so, and its structure may differ.", "known_errors": "At 34 sites r²SCAN's search was repeated with twice the effort and another seed. Of their 60 forms, 49 kept their energy within 0.05 eV. Seven came out lower, by up to 0.4 eV (about 30% of r²SCAN's gap), and four higher, by up to 0.75. Forms in five compositions were relaxed again in cells eight times as large, in r²SCAN at the lower cutoff and with no new search. Some bare vacancies then gave their electrons to the band, and fell by 0.4 to 1.5 eV (30% of r²SCAN's gap or more), so the small cell can hold forms that a film wouldn't. They were all three neutral ones whose filled level lay within 0.3 eV of the conduction edge, three of 13 from there to 0.7, and seven of nine at +1 within 0.6, but none of 13 deeper forms. With electrons kept at the defect, 39 levels moved by 0.05 eV (root mean square; 4% of that gap), and 81 formation energies by 0.06, but 20 others, in which more than five atoms move over 0.5 Å, by 0.18 (15%). At the same structures, 16 r²SCAN levels differed in VASP by 0.04 eV, and 40 formation energies by 0.07 (root mean squares; 3 and 5% of the gap). From each method's conduction edge, 29 levels lay on average 0.57 eV higher in r²SCAN than in the RPA with G₀W₀'s edge, and 0.40 higher in HSE06 (19 and 14% of G₀W₀'s gap). DD-PBE0's and HISS's differed from the RPA's by 2 and 5% of it (root mean squares), though their gaps are 17% wider. Where the ionised vacancy barely stays at its site, how far it settles depends on the search. ", "lab_check": "We found no measured thermodynamic level or formation energy of this defect in an amorphous film, so those and their trends with composition are unchecked. In crystalline ZnO, each method makes the vacancy deep, with no stable +1 charge, as is observed. Its filled level's depth there was 32% (1.0 eV) less than its absorption peak's energy in HSE06, which misses our bar of 0.8 eV, and 9 to 11% less in DD-PBE0 and HISS. With no bar set, 53 neutral vacancies' filled levels in amorphous InGaZnO₄ were compared with the mean optical depths of states in two sorts of transistor, which were put down to vacancies only by comparison with DFT. On average HSE06's were 17 and 31% too shallow, DD-PBE0's 36 and 13% too deep, and HISS's within 15%. HSE06's gap of amorphous InGaZnO₄ is 21% under measured ones, and DD-PBE0's and HISS's are 8 to 9% over.", "cell": {"atoms": "In48 Zn24 O96", "side_Å": 13.03, "film's_density_g/cm³": 6.48}, "site": "cell 3, site 147 (In3Zn), an O that was chosen at random, apart from its cell's others", "that_O_in_the_perfect_film": {"its_metals_(and_how_many_O_each_has)": "In at 2.09 Å (5 O), In at 2.22 Å (6 O), In at 2.25 Å (6 O), Zn at 2.47 Å (4 O)", "Bader_charge_e": -1.28, "electron's_potential_energy_over_the_mean_at_O_eV": -0.12, "atoms_within_3.5_Å_xyz": "O 0.00 0.00 0.00; In 0.14 -1.75 1.14; In 2.19 0.06 -0.35; In -0.32 2.10 0.74; Zn -2.28 0.18 -0.93; O -1.56 1.92 -1.04; O 1.41 1.60 -1.79; In -0.13 -1.38 -2.49; O 2.11 -1.16 1.64; O -0.19 -2.86 -0.69; O 1.00 1.55 2.45; O 1.93 -1.11 -2.15; O -1.49 -1.47 2.41; O -2.31 -1.40 -1.96"}, "cell's_gap_eV": {"r²SCAN": 0.89, "HSE06": 1.87, "DD-PBE0": 2.52, "HISS": 2.75, "HSE06, relaxed": 1.94}, "calculated_static_permittivity_in_the_correction": 14.2, "charges": [{"charge": "+2", "starting_structures": "27, of which 3 went to another place or bonding", "film's_change": {"furthest_move": "O by 1.15 Å", "move_over_0.5_Å": "4 O, 1 Zn and 3 In", "bonds_broken": "3 In–O and 1 Zn–O", "bonds_made": "3 In–O and 2 Zn–O"}, "atoms_within_3.5_Å_xyz": "O -0.86 1.04 -0.85; In -0.30 2.13 0.84; O 1.82 -0.59 1.36; In 0.54 -2.16 1.10; O -0.35 -2.36 -0.74; In 2.55 0.05 -0.56; In -0.22 -1.24 -2.53; O 1.55 1.59 -1.77; Zn -2.58 0.28 -1.31; O -1.26 -1.48 2.30; O 1.91 -1.03 -2.30; O 0.99 1.74 2.51; In -0.43 2.07 -2.69", "formation_energy_eV": {"r²SCAN": 1.24, "HSE06": 1.18, "DD-PBE0": 1.78, "HISS": 2.02, "HSE06, relaxed": 1.24}, "of_which_the_images'_correction_in_r²SCAN_eV": 0.21}, {"charge": "+1", "starting_structures": "3, of which 3 gave electrons to the conduction band", "no_form": "r²SCAN found none here, and the hybrids weren't tried."}, {"charge": "0", "starting_structures": "37, of which 25 gave electrons to the conduction band", "trapped_electrons": {"of_the_highest_filled_level": "In with 4 O has 15% (and gains 0.49 e), In with 4 O has 13% (and gains 0.42 e)", "closest_of_those_metals": "In–In at 2.85 Å, against 3.11 in the perfect film"}, "film's_change": {"furthest_move": "O by 1.08 Å", "move_over_0.5_Å": "4 O", "bonds_broken": "3 In–O", "bonds_made": "2 In–O and 1 Zn–O"}, "atoms_within_3.5_Å_xyz": "O -0.85 1.15 -0.79; In 0.32 -1.64 1.01; In 2.11 0.07 -0.39; In -0.39 2.25 0.90; Zn -2.53 0.31 -1.23; O 1.56 1.59 -1.91; O -0.19 -2.83 -0.79; In -0.20 -1.41 -2.60; O 1.00 1.47 2.38; O -1.37 -1.37 2.27; O 1.88 -1.08 -2.34; O 2.23 -1.38 1.92; In -0.42 2.04 -2.70; O -2.35 -1.44 -2.02", "trapped_electrons'_Kohn–Sham_level_eV": {"r²SCAN": 0.0, "HSE06": -0.38, "DD-PBE0": -0.98, "HISS": -0.74, "HSE06, relaxed": -0.71}, "formation_energy_eV": {"r²SCAN": 3.07, "HSE06": 2.69, "DD-PBE0": 2.72, "HISS": 3.02, "HSE06, relaxed": 2.63}}], "level_(+2/0)_from_the_conduction_edge_eV": {"r²SCAN": 0.92, "HSE06": 0.75, "DD-PBE0": 0.47, "HISS": 0.5, "HSE06, relaxed": 0.7}, "stable_charge_at_the_conduction_edge,_before_any_hop": {"r²SCAN": "+2", "HSE06": "+2", "DD-PBE0": "+2", "HISS": "+2", "HSE06, relaxed": "+2"}, "those_methods_agree_on_it": true, "notes": ["At charge +2, the film doesn't go back once the defect is undone, but in r²SCAN stays 0.18 eV over where it began.", "At charge 0, in r²SCAN, the highest filled level lies over the conduction edge or within 0.3 eV of it, so in a larger cell the band may take its electrons.", "At charge 0, r²SCAN's search found a way under 0.2 eV high on which it gives electrons to the conduction band."], "note_on_the_runs": "A run of rough relaxations has up to four, with the time of all and the steps of the longest.", "run_times": ["rough r²SCAN relaxations of a search, in our DFT code, 20 runs (167 to 168 atoms): 55 to 813 s each on 4 vCPUs (AMD EPYC).", "relaxations with a learned potential, and not DFT, 2 runs (167 atoms): 7 to 8 s each on one shared H100.", "rough r²SCAN relaxations of a search, in our DFT code, 22 runs (167 to 168 atoms): 67 to 618 s each on 8 vCPUs (AMD EPYC).", "r²SCAN relaxation and single point, in our DFT code, 5 runs (167 to 168 atoms): 148 to 217 s each on 8 vCPUs (AMD EPYC).", "single points in HSE06, DD-PBE0, HISS, with the search for lower states, in our DFT code, 3 runs (167 to 168 atoms): 36 to 46 s each on one H200.", "HSE06 relaxation and single point, in our DFT code, 3 runs (167 to 168 atoms): 20 to 24 s each on one H200.", "the molecule O₂ in each method, in our DFT code (2 atoms): 246 s on 8 vCPUs (AMD EPYC).", "r²SCAN force constants by finite differences, in our DFT code (168 atoms): 161 s on 8 vCPUs (AMD EPYC).", "single points in r²SCAN, HSE06, DD-PBE0, HISS, with the search for lower states, in our DFT code (168 atoms): 136 s on one H200.", "single points in HSE06, with the search for lower states, in our DFT code (168 atoms): 44 s on one H200."]}